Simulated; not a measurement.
{"formula": "Co(OH)2", "space_group": "C2/m", "property": "surface energy and band edges", "of": {"face": "(1 0 0)", "terminations": ["OH, with Co at 0.91 Å beneath it as cut", "OH, with Co at 0.91 Å beneath it as cut"]}, "method": {"name": "r²SCAN+U+rVV10 (U = 2.3 eV on Co) on a slab, with HSE06 for the band edges that are marked so", "program": "dft", "known_error": "Magnets with a gap are untested, and on ten faces of other crystals ionisation energies were on average 0.8 eV too low in r²SCAN and 0.4 eV off in HSE06, and up to 1.7 and 1.1 too low. No slab in those tests had a U."}, "notes": ["The slab was started in the crystal's magnetic order, and no other was tried at the face.", "The band edges are the crystal's own, and leave out the face's states in the gap, which either side may hold.", "Layers, chains or molecules can stay where the learned potential left them, with forces under the limit, so the outer atoms' moves are unsure.", "The moments are sizes, for each element's outermost atoms, however deep those lie. Each is within a sphere whose radius is about 0.4 of its atom's shortest bond, so a change in that bond at the face changes the value by that alone.", "The cut breaks 13.9 Co–O (2.14 Å) bonds per nm², for the two new faces together.", "The slab's two sides end in the same planes, but their atoms may lie differently, so its energy and stress are their means, and any pair of numbers has one for each.", "The slab is bare and stoichiometric. A learned potential (PET-OMat) chose its cut and starting positions, from which r²SCAN+U+rVV10 relaxed it, with its middle held. A reconstruction may have been missed.", "The remaining notes are on the crystal's structure and ground state.", "In our tests on oxides, the gap in r²SCAN with a U missed measured ones by 0.5 eV on average, and was about as often too wide as too narrow.", "r²SCAN+U+rVV10 can choose the wrong magnetic order, or give one to a crystal that really has none.", "With a U, an order of the d orbitals can distort a crystal far more than it really does."], "caution": "Some of these results are doubtful; see the notes after them.", "values": {"mean_surface_energy_J_per_m2": 0.72, "ionisation_energy_eV": [4.13, 3.97], "electron_affinity_eV": [0.93, 0.77], "ionisation_energy_hse06_eV": [4.64, 4.58], "electron_affinity_hse06_eV": [0.31, 0.25], "filled_surface_states_above_valence_top_eV": 0.14, "empty_surface_states_below_conduction_bottom_eV": 0.66, "mean_tensile_surface_stress_averaged_over_directions_N_per_m": 1.0, "outer_atoms_move_out_from_slab_middle_A": [{"O": {"least": -0.2, "greatest": -0.08}, "H": {"least": 0.64, "greatest": 0.74}}, {"H": 0.75, "O": -0.1}], "moment_within_spheres_of_topmost_atoms_μB": [{"Co": 2.58}, {"Co": 2.58}], "their_moment_within_spheres_in_the_crystal_μB": [{"Co": 2.64}, {"Co": 2.64}]}, "structure": {"cell": {"a": 5.503, "b": 3.165, "c": 4.53, "beta": 91.09}, "sites": [["Co", "2a", 0, 0, 0], ["O", "4i", 0.3349, 0, 0.7691], ["H", "4i", 0.3355, 0, 0.5563]], "relaxed_in": "r²SCAN+U+rVV10 (U = 2.3 eV on Co)", "starting_structure": "a calculated one from the Materials Project", "slab": {"atoms": 60, "thickness_A": 16.5, "surface_cell": {"a": 3.16, "b": 9.06, "gamma": 90.0}}}, "ground_state": {"method": "r²SCAN+U+rVV10", "program": "dft", "energy_above_hull_meV_per_atom": 0, "magnetic_order": "antiferromagnetic"}, "notes_on_the_results": {"notes": ["The lowest of the face's empty states lies only 1.43 eV under the lower of the two vacuum levels. If it's on that side, it may reach well outside the face.", "In HSE06 the crystal and the slab may have their open shells in different states, so its band edges are less sure.", "In the slab's middle, the orbitals that have a U started from the crystal's own filling. Near its faces they went on from a thinner slab's, which had started from that too. The free atoms were slightly shaken. Some or all of the outer Co ions ended in another filling than the crystal's. The outer ions' other fillings weren't searched, and one may lie lower.", "The remaining notes are on the crystal's structure and ground state.", "The crystal's relaxation began in space group P-3m1 with 5 atoms in the primitive cell, and didn't keep that symmetry."]}, "run_times": {"this_property": ["The learned potential PET-OMat, first guess at the structure, which DFT may not use (10 atoms): 6 s on 4 vCPUs (AMD EPYC).", "The learned potential PET-OMat, screening and relaxations of candidate slabs, 3 runs (at most 96 atoms): from 2.7 min (1 face) to 6.5 min (14 faces) on 16 vCPUs, summing to 13 min.", "r²SCAN+U+rVV10 relaxation in a fixed cell, 9 runs (spin-polarised): from 20 s (10 atoms, 189 k-points, 4 steps) to 6.4 min (80 atoms, 6 k-points, cell with vacuum, 11 steps) on 16 vCPUs, summing to 16 min.", "r²SCAN+U+rVV10 single point, 3 runs (spin-polarised): from 10 s (10 atoms, 147 k-points) to 41 s (20 atoms, 16 k-points, cell with vacuum) on 4 vCPUs (Intel Xeon), summing to 71 s.", "r²SCAN+U+rVV10 single point, 9 runs (spin-polarised): from 9 s (20 atoms, 108 k-points) to 2.4 min (120 atoms, 12 k-points, cell with vacuum) on 16 vCPUs, summing to 8.1 min.", "r²SCAN+U+rVV10 single point with band energies, 3 runs (spin-polarised, cell with vacuum): from 80 s (60 atoms, 21 k-points, bands at 29 k-points) to 6.7 min (120 atoms, 12 k-points, bands at 17 k-points) on 16 vCPUs (Intel Xeon), summing to 9.5 min.", "r²SCAN+U+rVV10 single point with band energies, 2 runs (10 atoms, bands at 1 k-point, spin-polarised): 10 s (60 k-points) and 12 s (98 k-points) on 4 vCPUs (Intel Xeon).", "HSE06 single point with band energies (10 atoms, 60 k-points, bands at 2 k-points, spin-polarised): 18 s on 16 vCPUs (AMD EPYC).", "HSE06 single point, 3 runs (spin-polarised, cell with vacuum): from 63 s (20 atoms, 16 k-points) to 7.5 min (80 atoms, 4 k-points) on 16 vCPUs (Intel Xeon), summing to 16 min.", "Together these used 17 vCPU-hours.", "These runs were for 3 cuts of its faces together."]}}